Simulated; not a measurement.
{"formula": "BaYAgO3", "space_group": "P2_1/m", "property": "dielectric response", "method": {"name": "r²SCAN perturbation theory, at 0 K", "program": "dft", "known_error": "In our tests against measurements, in r²SCAN, electronic permittivities under 5, in transition metals' compounds, were typically 10% off (4 crystals), and static ones under 20 were 4% off (85, mostly measured at room temperature)."}, "notes": ["The indices and the reflectance, at normal incidence, hold well below the gap and above the vibrations, and the polarisability is by Clausius and Mossotti's relation. A single permittivity is a mean over directions, and the single index and the reflectance follow from the mean electronic permittivity. The principal indices are listed lowest first, and the birefringence is their spread.", "Tensors have x along a and y in the plane of a and b, and a Born tensor is that of the atom at its site's listed position, with a row for each direction of the field. An element's sites are numbered in the structure's order.", "The listed frequencies are harmonic, at Γ and transverse, with each degenerate set given once. Stability away from Γ wasn't calculated.", "The remaining notes are on the crystal's structure and ground state.", "r²SCAN puts Cu's and Ag's filled d levels too high, so such a compound's gap is typically 0.8 to 1.5 eV too narrow, and can close."], "structure": {"cell": {"a": 6.893, "b": 3.608, "c": 9.23, "beta": 104.18}, "sites": [["Ag", "2e", 0.1848, 0.25, 0.0023], ["Ba", "2e", 0.4601, 0.25, 0.6918], ["Y", "2e", 0.0376, 0.25, 0.3439], ["O", "2e", 0.131, 0.25, 0.7741], ["O", "2e", 0.2825, 0.25, 0.2306], ["O", "2e", 0.8083, 0.25, 0.4976]], "relaxed_in": "r²SCAN", "starting_structure": "a calculated one from the Alexandria database"}, "values": {"static_permittivity": 13.2, "electronic_permittivity": 4.29, "ionic_permittivity": 8.94, "refractive_index": 2.07, "principal_refractive_indices": [2.027, 2.089, 2.095], "birefringence": 0.068, "reflectance_below_the_gap": 0.122, "electronic_polarisability_Å3_per_formula_unit": 13.9, "static_permittivity_tensor": [[13.7, 0, 0.1], [0, 14.7, 0], [0.1, 0, 11.2]], "electronic_permittivity_tensor": [[4.38, 0, 0.05], [0, 4.36, 0], [0.05, 0, 4.12]], "born_charges_e": [{"site": "Ag", "mean": 0.6, "tensor": [[-0.02, 0, -0.02], [0, 0.15, 0], [-0.01, 0, 1.67]]}, {"site": "Ba", "mean": 2.84, "tensor": [[3.71, 0, 0.47], [0, 2.66, 0], [0.45, 0, 2.15]]}, {"site": "Y", "mean": 3.77, "tensor": [[3.37, 0, -0.44], [0, 4.15, 0], [-0.39, 0, 3.79]]}, {"site": "O1", "mean": -2.27, "tensor": [[-2.05, 0, 0.29], [0, -2.32, 0], [-0.11, 0, -2.46]]}, {"site": "O2", "mean": -2.32, "tensor": [[-2.58, 0, -0.24], [0, -1.96, 0], [0.09, 0, -2.41]]}, {"site": "O3", "mean": -2.62, "tensor": [[-2.42, 0, -0.06], [0, -2.68, 0], [-0.04, 0, -2.75]]}], "infrared_active_frequencies_cm-1": [72, 78, 84, 87, 172, 179, 227, 288, 288, 333, 340, 366, 449, 490, 574], "permittivity_that_each_adds": [0.63, 0.16, 0.17, 0.08, 1.68, 0.44, 2.88, 0.27, 0.06, 1.0, 0.29, 1.1, 0.08, 0.02, 0.1], "other_optical_frequencies_cm-1": [50, 55, 69, 74, 83, 114, 115, 193, 219, 271, 277, 286, 326, 336, 363, 473, 510, 583], "highest_polar_longitudinal_frequency_cm-1": 615}, "ground_state": {"method": "r²SCAN", "program": "dft", "energy_above_hull_meV_per_atom": 62, "magnetic_order": "none"}, "notes_on_the_results": {"notes": ["Of the 8.94 that the ions add to the mean permittivity, 2.88 comes from the vibration at 227 cm⁻¹ (kinetic energy 87% O and 11% Y), 1.68 from that at 172 cm⁻¹ (40% O, 40% Ba and 18% Y) and 1.10 from that at 366 cm⁻¹ (88% O). The lowest vibration that adds 0.1 or more is at 72 cm⁻¹ (61% Ba, 18% Y and 15% Ag), and adds 0.63. The polar vibrations' mean frequency, weighted by what each adds and taken over inverse squares, is 163 cm⁻¹.", "The lowest optical vibration's kinetic energy is 68% Ba and 16% Y, and the highest one's 96% O.", "The structure's symmetry forbids piezoelectricity."]}, "run_times": {"this_property": ["r²SCAN DFPT Γ-point phonons, permittivity and Born charges with their ground state (12 atoms, 72 k-points, further k-points of its own for the field's response): 49 s on 16 vCPUs (Intel Xeon)."]}}